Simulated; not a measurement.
{"formula": "Ta4Rh5In", "space_group": "P4/mmm", "property": "plasma frequency and Fermi velocity", "method": {"name": "r²SCAN", "program": "The DFT code and BoltzTraP2 26.3.1", "known_error": "In our tests on 28 metals, its plasma frequencies missed the measured ones by 13% in the median and were mostly too high, most of all in the magnets Fe and FeSn, at 1.7 and 2.6 times the measured."}, "notes": ["BoltzTraP2 interpolated the bands from 364 irreducible k-points. The sums over the Fermi surface are at 300 K, without spin–orbit coupling. The plasma frequency is Drude's, unscreened. All electrons are taken to have one mean free path λ, which isn't calculated. Correlations that make electrons heavier are left out."], "structure": {"cell": {"a": 2.893, "c": 18.871}, "sites": [["Ta", "2g", 0, 0, 0.1001], ["Ta", "2g", 0, 0, 0.3005], ["Rh", "1c", 0.5, 0.5, 0], ["Rh", "2h", 0.5, 0.5, 0.2003], ["Rh", "2h", 0.5, 0.5, 0.3969], ["In", "1b", 0, 0, 0.5]], "relaxed_in": "r²SCAN", "starting_structure": "a calculated one from the Alexandria database"}, "values": {"plasma_frequency_eV": 5.83, "rms_fermi_velocity_1e5_m_per_s": 5.64, "resistivity_times_mean_free_path_1e-16_ohm_m2": 8.52, "lowest_plasma_frequency_eV": 5.19, "highest_plasma_frequency_eV": 6.13, "resistivity_times_mean_free_path_along_best_axis_1e-16_ohm_m2": 7.56, "resistivity_times_mean_free_path_along_worst_axis_1e-16_ohm_m2": 11.4}, "ground_state": {"method": "r²SCAN", "program": "dft", "energy_above_hull_meV_per_atom": 30, "magnetic_order": "none"}, "notes_on_the_results": {"notes": ["The plasma frequency is 6.13 eV in the ab plane and 5.19 along c, with a root mean square of 5.83. On their own k-mesh, these sums have 0.65 states per eV and atom at the Fermi level.", "The resistivity times λ is 7.56 × 10⁻¹⁶ Ω m² in the ab plane and 11.4 along c, with a harmonic mean of 8.52."]}, "run_times": {"this_property": ["r²SCAN single point with band energies (10 atoms, 392 k-points, bands at 70 k-points): 21 s on 4 vCPUs (AMD EPYC).", "r²SCAN single point with band energies, 4 runs (10 atoms, 392 k-points): from 12 s (bands at 155 k-points) to 18 s (bands at 320 k-points) on 16 vCPUs (AMD EPYC), summing to 61 s.", "BoltzTraP2, band interpolation and Boltzmann transport, 3 runs (10 atoms): from 11 s (15 bands, 155 irreducible k-points) to 13 s (15 bands, 70 irreducible k-points) on 4 vCPUs (AMD EPYC), summing to 36 s.", "Together these used 20 vCPU-minutes."]}}